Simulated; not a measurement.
{"formula": "Sc2Pd2Ga", "space_group": "C2/c", "property": "optical response and colour of a metal", "method": {"name": "r²SCAN", "program": "dft", "known_error": "In our tests on 21 metals, its reflectance near 633 nm missed the measured one by 4 percentage points in the median, but by 19 to 28 in copper, TiN and AuAl₂, and in an earlier test by 38 in VN."}, "notes": ["The spectrum is that of independent particles, without local fields or spin–orbit coupling. The free electrons' damping isn't calculated, but taken as 0.1 eV. The transitions between bands are smeared by 0.1 eV, and their lifetimes, which would smooth peaks and dips, are left out.", "A reflectance is a flat surface's at normal incidence, and the colour is that of its mirror reflection in daylight. They and ε are means over polarisations. The film is free-standing and has that mean ε, and the sunlight is AM1.5G. The sphere is far smaller than the wavelength, and a value for a range is a mean over photon energy. The dip is the lowest clear local minimum from 390 to 750 nm, and its place is only rough.", "The lowest plasmon is taken as the first energy at which ε₁ rises through zero with an ε₂ under 2, or under 5 if that zero is sharp. The strongest peak of energy loss can lie far higher. Over 8 eV ε₁ often grazes zero, so the plasmon can be many eV wide, and another zero could have counted. Its energy hasn't been tested against measurement."], "structure": {"cell": {"a": 9.257, "b": 5.744, "c": 7.077, "beta": 108.71}, "sites": [["Sc", "8f", 0.1582, 0.1186, 0.1566], ["Pd", "8f", 0.1202, 0.3753, 0.4738], ["Ga", "4e", 0, 0.7204, 0.25]], "relaxed_in": "r²SCAN", "starting_structure": "a guess, made by putting other elements into a known structure and scaling its cell"}, "values": {"unscreened_plasma_energy_of_free_electrons_eV": 2.61, "least_unscreened_plasma_energy_over_polarisations_eV": 2.36, "polarisation_of_plasmon_and_onset": "in the direction in which the crystal conducts best", "lowest_plasmon_eV": 12.52, "interband_onset_eV": null, "reflectance_percent": {"450 nm": 41, "550 nm": 49, "633 nm": 57, "650 nm": 58}, "permittivity_at_633_nm": {"ε1": -5.1, "ε2": 15}, "dip_in_reflectance": {"wavelength_nm": 450, "reflectance_percent": 41}, "interband_ε2": {"0.5 eV": 92, "0.75 eV": 60, "1 eV": 40, "1.25 eV": 31, "1.5 eV": 22, "2 eV": 14, "3 eV": 11, "5 eV": 8.9}, "plasmonic_quality_−ε1/ε2_at_633_nm": 0.34, "colour_CIELAB": {"L*": 76, "a*": 4, "b*": 10, "C*": 11}, "sunlight_absorbed_by_an_opaque_piece_percent": 41, "daylight_through_a_10_nm_film_percent": 35, "width_of_hyperbolic_range_eV": 0.0, "absorption_of_a_small_sphere_in_water_um2_per_um3": {"400 to 700 nm": 20, "700 to 1350 nm": 5.3}, "mean_interband_ε2_from_800_to_2500_nm": 46}, "ground_state": {"method": "r²SCAN", "program": "dft", "energy_above_hull_meV_per_atom": 50, "magnetic_order": "none"}, "notes_on_the_results": {"notes": ["The free electrons' plasma energy is 2.61 eV (2.9 along c, 2.6 along b and 2.4 perpendicular to the bc plane). The plasmon is given for light polarised in the direction in which the crystal conducts best. That polarisation's ε₁ first rises through zero at 2.48 eV, but with an ε₂ of 11 that is too damped to count as a plasmon. The lowest zero that is sharp, or has little loss, is the plasmon at 12.52 eV.", "For light polarised in the direction in which the crystal conducts best, the ε₂ of the transitions between bands is already over 1 at 0.3 eV, the lowest energy that is looked at, so no onset is given. A clear window, in which it stays under 1 just above the plasmon, is looked for only where the plasmon lies under 5 eV.", "At 633 nm, depending on the polarisation, the reflectance runs from 54 to 59%, a contrast of 6 points by the unrounded values.", "The absorption of a small sphere of it in water has no strong, clear peak between 0.5 and 5 eV, but rises to 59 μm² per μm³ by 5 eV. The sphere's plasmon needs ε₁ near −3.5 and a small ε₂.", "From 2.41 eV to 3.89 eV, ε₁ is negative for one polarisation and positive for another, and that is the widest of several such stretches. But to count as hyperbolic it has to be larger in size than ε₂ in both, and no such range is 0.05 eV wide. Within that stretch it comes nearest at 2.52 eV, where ε is −2.2 + 12i nearly perpendicular to the bc plane and 1.5 + 8.0i along b."]}, "run_times": {"this_property": ["r²SCAN single point with independent-particle optics (10 atoms, 320 k-points, 80-point k-mesh for the optics, 166 bands, k·p interpolation between the k-points): 2.0 min on 4 vCPUs (AMD EPYC)."]}}